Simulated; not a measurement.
{"step": "CH3C(CH)OH* → CH2C(CH)OH* + H*", "face": "Ru(10-15)", "about": "Part of a network of reactions for the thermal atomic layer deposition of Ru on itself. The slab was cut from the crystal at rev-vdW-DF2's lattice (a = 2.711, c = 4.276 Å), and is 7.2 Å thick, with its lowest 50% of atoms held. It has narrow (0001) terraces, between steps of both close-packed sorts. In rev-vdW-DF2's tests of this slab with Cl, CO and an adatom, a finer k-mesh than the energies' moved an energy of adsorption by up to 0.01 eV (0.6%), a wider cell (where the site was the same) by 0.01 eV (0.6%), and more held layers by 0.13 eV (7.0%), where the percentages are of those energies' mean size.", "method": "Plane-wave PAW DFT in our DFT code. rev-vdW-DF2 made the structures and vibrations, from starts that learned potentials proposed, and r²SCAN+rVV10, optB88-vdW and RPBE are single points on those structures. optB88-vdW is close kin to rev-vdW-DF2, so their agreement shows little, and RPBE has no dispersion, so it binds large fragments too weakly. A star marks what is adsorbed. Each fragment is alone in its cell on a clean face, where a film that grows is crowded and rough. Energies are electronic, with no zero-point energy unless they say so. The slab is Ru80, with its lowest 40 atoms held, in a cell of 1.35 nm² by 25 Å, with a dipole correction. Its k-mesh is 2×2 shifted for structures and 3×3 for energies, which are extrapolated from a Gaussian smearing of 0.2 eV. Each energy had a search for lower electronic states. rev-vdW-DF2's also tested for a magnet, and the other methods have spin only where it found one. Wavenumbers are with the slab held still, so by the reduced mass the stretch of a bond to one of its atoms is too low, by up to about half where that atom is much the lighter. Reactants and products are each at their lowest found, and apart, from runs that aren't among those timed here. Atoms count as bonded within 1.22 times the sum of their covalent radii plus 0.1 Å, and hollows of different stacking aren't told apart.", "search": "The learned potential PET-MAD began 18 scans and 40 guesses with the bonds half made, and refined the lowest, which it also tried at 24 other places. Another learned potential climbed from 32 copies of the lowest tops. DFT tried 3 of the lowest paths, and a lower one may exist. Moves between sites and conformers are taken to be faster than the step. One calculator jumped between all these structures, which is the likely cause of any warning on its trajectory's energy.", "known_errors": ["Against 15 barriers of small molecules on Ru, Rh, Ir and NiAl, derived from measurements (three are those of functionals that match molecular beams, one of them RPBE), the mean absolute error was 0.41 eV (46% of the mean size) in rev-vdW-DF2, 0.50 (55%) in r²SCAN+rVV10, 0.35 (39%) in optB88-vdW and 0.16 (18%) in RPBE. On average rev-vdW-DF2 put the 7 from the gas 0.56 eV (77%) too low, the 5 splittings on the surface 0.29 eV (31%) too low and the 3 recombinations 0.28 eV (22%) too high. In rev-vdW-DF2, 29 differences between them of over 0.2 eV (0.87 on average) were 58% off, and 86% had the right sign. So rev-vdW-DF2 missed our pass mark (0.2 eV and 25%, with differences under 50% off and 85% right in sign). RPBE met it. Trends between faces are barely tested. No measured case had a halogen, a precursor or a large ligand, or was on Mo or a silicide.", "A random 162 steps were searched again on PET-MAD alone, about three times as hard and from another seed. In rev-vdW-DF2 its top was over 0.1 eV lower (about 14% of a typical barrier) in 24, and that much higher in 11. Only 10 of the lower ones were converged saddles that lead to the products, and those were at most 0.5 eV lower.", "As a test of the program alone, VASP made r²SCAN+rVV10 single points on the same structures for 1099 steps of smaller fragments without spin. Its barriers differed from our DFT code's by a mean 0.004 eV (0.6% of their mean size), and by at most 0.03."], "outcome": "The top is a saddle that was converged on DFT's forces, with a negative curvature along its mode. DFT relaxations from its two sides gave the structures before and after it. Those could stop at 0.05 eV/Å, so either may be a shelf and no true minimum.", "top_above_the_reactants_eV": {"rev-vdW-DF2": 0.52, "r²SCAN+rVV10": 0.47, "optB88-vdW": 0.73, "RPBE": 0.9, "range": "0.43 eV, 66% of their mean size (0.26 eV without RPBE)"}, "reaction_energy_eV": {"rev-vdW-DF2": -0.28, "r²SCAN+rVV10": -0.37, "optB88-vdW": -0.19, "RPBE": 0.09, "range": "0.46 eV, 198% of their mean size (0.18 eV without RPBE)", "signs": "differ, but only by RPBE's"}, "rates": {"about": "By transition-state theory, at kT/h over the highest in free energy of the top and the two sides, with no tunnelling, diffusion or count of equivalent paths. Where two fragments meet, a constant is per site, and is to be multiplied by both coverages. The adsorbate's atoms vibrate harmonically on a rigid slab, with imaginary modes and those under 50 cm⁻¹ raised to that, which understates the entropy of what is loosely bound.", "°C": [200, 300, 400], "forward": {"rev-vdW-DF2_zero_point_change_to_the_top_eV": -0.22, "rev-vdW-DF2_prefactor_over_the_top_at_300_°C_per_s": "2.6e+12", "log10_rate_constant_per_s": {"rev-vdW-DF2": [9.1, 9.8, 10.2], "r²SCAN+rVV10": [9.8, 10.3, 10.6], "optB88-vdW": [7.0, 8.0, 8.7], "RPBE": [5.1, 6.4, 7.4], "range": [4.7, 3.9, 3.2], "range_without_RPBE": [2.8, 2.3, 1.9]}}, "backward": {"rev-vdW-DF2_zero_point_change_to_the_top_eV": -0.03, "rev-vdW-DF2_prefactor_over_the_top_at_300_°C_per_s": "5.5e+12", "log10_rate_constant_per_s": {"rev-vdW-DF2": [4.5, 6.0, 7.0], "r²SCAN+rVV10": [4.1, 5.7, 6.7], "optB88-vdW": [3.3, 5.0, 6.2], "RPBE": [4.4, 5.9, 6.9], "range": [1.2, 1.0, 0.8], "range_without_RPBE": [1.2, 1.0, 0.8]}}}, "in_rev-vdW-DF2": {"apart": {"CH3C(CH)OH*": "C to 2 Ru; C to 1 Ru; O to 1 Ru", "CH2C(CH)OH*": "C to 3 Ru; C to 1 Ru (×2); O to 1 Ru", "H*": "H to 2 Ru"}, "along_the_path": {"before": {"eV_against_the_top_on_the_structures_mesh": -0.35, "parting_C4–H5_Å": 1.1, "bonded": "C to 3 Ru; H to 1 Ru; C to 1 Ru; O to 1 Ru"}, "top": {"eV_against_the_top_on_the_structures_mesh": 0.0, "parting_C4–H5_Å": 1.44, "bonded": "C to 3 Ru; H to 1 Ru (×2); C to 1 Ru (×2); O to 1 Ru"}, "after": {"eV_against_the_top_on_the_structures_mesh": -0.62, "parting_C4–H5_Å": 2.8, "bonded": "C to 3 Ru; H to 1 Ru; C to 2 Ru; C to 1 Ru; H to 3 Ru; O to 1 Ru"}}, "at_the_top": {"bonds_to_the_slab_Å": {"C1–Ru(s)": [2.1, 2.11, 2.16], "H2–Ru(s)": [1.81], "C3–Ru(s)": [2.16], "C4–Ru(s)": [2.26], "H5–Ru(s)": [1.76], "O8–Ru(s)": [2.23]}, "own_bonds_Å": {"C1–H2": 1.23, "C1–C3": 1.47, "C3–C4": 1.46, "C4–H6": 1.1, "C4–H7": 1.1, "C3–O8": 1.46, "O8–H9": 0.98}, "bader_charge_e": -0.66, "bader_charges_e": {"C1": -0.42, "H2": -0.01, "C3": 0.26, "C4": -0.09, "H5": -0.06, "H6": 0.08, "H7": 0.04, "O8": -1.01, "H9": 0.56}, "work_function_eV": {"clean": 4.87, "with_it": 4.23}, "d_band_centre_of_the_bonded_atoms_when_clean_eV": -1.45, "largest_move_of_a_slab_atom_Å": 0.1, "wavenumbers_cm-1": "789i 130 182 234 275 370 376 405 444 493 525 592 624 730 886 989 1075 1104 1126 1297 1377 1396 1588 1811 2971 3046 3580", "structure_Å": "C1 0.00 0.00 0.10; H2 -1.02 0.00 0.80; C3 1.09 -0.14 1.08; C4 1.40 -1.37 1.80; H5 2.39 -2.26 1.24; H6 0.61 -2.13 1.76; H7 1.84 -1.26 2.80; O8 1.40 1.11 1.77; H9 2.06 0.93 2.47; Ru(s) 0.13 1.41 -1.44; Ru(s) 0.41 -1.35 -1.47; Ru(s) -1.99 -0.22 -0.71; Ru(s) 2.67 -1.09 -0.05; Ru(s) 2.44 1.67 -0.12"}}, "run_times": ["a search for a fragment's poses with the learned potential PET-MAD (89 atoms): 464 s on 16 vCPUs (AMD EPYC).", "a search for a step's saddles with the learned potential PET-MAD (89 atoms): 1,210 s on 16 vCPUs (Intel Xeon).", "rev-vdW-DF2 search for a saddle and its ends in our DFT code, with the learned potential PET-MAD choosing the steps (89 atoms): 1,134 s on 16 vCPUs (AMD EPYC).", "rev-vdW-DF2 relaxation of a slab in our DFT code (80 atoms): 45 s on 16 vCPUs (AMD EPYC).", "rev-vdW-DF2 single point on a slab in our DFT code, with a search for lower electronic states, 3 runs (80 to 89 atoms): 31 to 695 s each on 16 vCPUs (AMD EPYC, Intel Xeon).", "r²SCAN+rVV10 single point on a slab in our DFT code, with a search for lower electronic states, 2 runs (80 to 89 atoms): 170 to 216 s each on 16 vCPUs (AMD EPYC).", "optB88-vdW single point on a slab in our DFT code, with a search for lower electronic states, 2 runs (80 to 89 atoms): 45 to 81 s each on 16 vCPUs (AMD EPYC).", "RPBE single point on a slab in our DFT code, with a search for lower electronic states, 2 runs (80 to 89 atoms): 39 to 47 s each on 16 vCPUs (AMD EPYC).", "searches for saddles and their ends with a learned potential, and not DFT (89 atoms): 19 s on one shared H100.", "rev-vdW-DF2 force constants of an adsorbate by finite differences in our DFT code, 2 runs (89 atoms): 635 to 1,422 s each on 16 vCPUs (Intel Xeon)."]}